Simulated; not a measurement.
{"formula": "SrIr2Ga2B", "space_group": "P4/mmm", "property": "relaxed structure and formation energy", "method": {"name": "r²SCAN", "program": "our DFT code", "known_error": "On alloys and other crystals with few anions or none in our tests, it missed measured formation enthalpies by 0.05 eV per atom and volumes by 1.5% on average. Its competing phases and elements may have used any of our builds. Put on one zero, their energies agreed within 0.13 meV per atom in nine of ten, but about one magnetic run in fifty ended in another state."}, "notes": ["A learned potential took the relaxation's first steps, and DFT finished it. No distortion of lower symmetry was looked for, except any that an order of spins or orbitals brings, so the crystal may be unstable against one.", "The values with spin–orbit coupling rest on a further run, with no atom moved. All the others leave it out. In our tests on six compounds, our DFT code and VASP differed by 0.01 eV per atom on average in the coupling's effect on the formation energy.", "The hull is built from a list of measured and predicted phases of these elements, in the same method. Most of those were relaxed by a learned potential and then loosely by DFT, which in a few left the potential's cell as it was.", "In our tests the cohesive energies of 22 transition metals missed by 0.4 eV per atom on average, and a compound carries its elements' errors in proportion.", "The states at the Fermi level are averaged over about 0.1 eV.", "Our list of phases has no other structure of this formula, so none was compared."], "structure": {"cell": {"a": 4.16, "c": 5.85}, "sites": [["Sr", "1a", 0, 0, 0], ["Ir", "2e", 0, 0.5, 0.5], ["Ga", "2h", 0.5, 0.5, 0.2257], ["B", "1b", 0, 0, 0.5]], "relaxed_in": "r²SCAN", "before_relaxation": {"source": "a calculated one from the Alexandria database", "space_group": "P4/mmm", "cell": {"a": 4.201, "c": 5.876}, "sites": [["Sr", "1a", 0, 0, 0], ["Ir", "2e", 0, 0.5, 0.5], ["Ga", "2h", 0.5, 0.5, 0.2251], ["B", "1b", 0, 0, 0.5]]}}, "values": {"formation_energy_eV_per_atom": -0.577, "energy_above_hull_meV_per_atom": 81, "cohesive_energy_eV_per_atom": 5.23, "band_gap_eV": 0.0, "states_at_fermi_level_per_eV_per_atom": 0.48, "unenhanced_sommerfeld_coefficient_mJ_per_K2_per_mol_of_atoms": 1.12, "density_g_per_cm3": 10.21, "volume_Å3_per_atom": 16.88, "magnetic_order": "none", "formation_energy_with_spin_orbit_eV_per_atom": -0.56, "band_gap_with_spin_orbit_eV": 0.0, "states_at_fermi_level_with_spin_orbit_per_eV_per_atom": 0.57, "dimensions_of_bonding": 3, "is_polar": false, "nearest_neighbours_Å": {"Ir–B": 2.08, "Ir–Ga": 2.63, "Sr–B": 2.93}, "neighbours": {"Sr": "2 B at 2.93 Å (180° apart), 8 Ga at 3.22 Å and 8 Ir at 3.59 Å", "Ir": "2 B at 2.08 Å (180° apart), 4 Ga at 2.63 Å, 4 Ir at 2.94 Å and 4 Sr at 3.59 Å", "Ga": "4 Ir at 2.63 Å, 1 Ga at 2.64 Å and 4 Sr at 3.22 Å [1 more Ga at 3.21 Å]", "B": "4 Ir at 2.08 Å and 2 Sr at 2.93 Å [BIr₄Sr₂ octahedron]"}, "lowest_mixture_of_other_formulas": [{"formula": "SrIr2B2", "space_group": "Fddd", "share_of_atoms": 0.417, "formation_energy_eV_per_atom": -0.728, "structure_is_from": "the Materials Project"}, {"formula": "SrIr2Ga3", "space_group": "Cmcm", "share_of_atoms": 0.286, "formation_energy_eV_per_atom": -0.643, "structure_is_from": "OQMD"}, {"formula": "Sr2Ir3Ga9", "space_group": "C2/c", "share_of_atoms": 0.25, "formation_energy_eV_per_atom": -0.584, "structure_is_from": "Alexandria"}, {"formula": "Ir3Ga5", "space_group": "P-4n2", "share_of_atoms": 0.048, "formation_energy_eV_per_atom": -0.517, "structure_is_from": "the Materials Project"}], "energy_above_that_mixture_meV_per_atom": 81}, "notes_on_the_results": {"notes": ["The formation energy is relative to fcc Sr (ferromagnetic in r²SCAN, unlike the real metal; the moments lower that metal by about 8 meV per Sr atom), fcc Ir, α-Ga and α-rhombohedral B.", "No lower state came from starting with parallel spins."]}, "run_times": {"relaxation_and_ground_state": ["The learned potential PET-MAD, first guess at the structure, which DFT may not use (6 atoms): 14 s on 4 vCPUs (Intel Xeon).", "Our DFT code, r²SCAN single point, 5 runs (6 atoms): from 6 s (294 k-points, light settings) to 16 s (96 k-points, spin-polarised) on 4 vCPUs, summing to 62 s.", "Our DFT code, r²SCAN relaxation (6 atoms, 392 k-points, 6 steps): 13 s on 4 vCPUs (AMD EPYC).", "Our DFT code, r²SCAN relaxation (6 atoms, 864 k-points, 4 steps): 7 s on 16 vCPUs (AMD EPYC).", "Our DFT code, r²SCAN single point with band energies (6 atoms, 490 k-points, bands at 207 k-points): 12 s on 4 vCPUs (AMD EPYC).", "Our DFT code, r²SCAN single point with density of states (6 atoms, 245 k-points, 1,960-point k-mesh for the density of states): 12 s on 4 vCPUs (Intel Xeon).", "Our DFT code, r²SCAN+SOC single point with density of states (6 atoms, 245 k-points, 1,960-point k-mesh for the density of states): 23 s on 16 vCPUs (Intel Xeon).", "Together these used 16 vCPU-minutes."]}}